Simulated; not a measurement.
{"material": "amorphous Mg₀.₇Al₀.₃O₁.₁₅ on monolayer MoS₂", "family": "amorphous insulators on monolayer channels", "design": {"channel": "MoS2", "host": "Mg", "guest": "Al", "share": 0.3, "nitrogen": 0}, "what": "one periodic stack of amorphous Mg₀.₇Al₀.₃O₁.₁₅ and monolayer MoS₂, with two interfaces", "formula": "Al20Mg46Mo12H8O80S24", "method": "A stack is periodic, with one perfect trigonal prismatic sheet of 12 formula units between the two faces of a film of the insulator. The film was melted and quenched alone by the learned potential PET-MAD, with every mass set to 25 u, and four hydrogens on each face, which extra anions balance (two H₂O in an oxide). Restraints kept it within 21 Å, the anions apart, and each hydrogen on an anion near its face. That potential, with D3's dispersion, laid the sheet on the film and set the stack's height. Then r²SCAN+rVV10 relaxed its atoms for up to about eight steps at Γ, and r²SCAN at one other k-point lined up the sheet and the film's middle by the potentials at their atoms. The insulator's edges are medians over 6 cells of the glass alone, which PET-MAD quenched and r²SCAN relaxed. They are from PBE0 with 1/ε∞ of exact exchange, in one snapshot of PET-MAD's zero-point and 300 K vibrations. The sheet is cut from the 2H crystal, as r²SCAN+rVV10 relaxes that. Its edges are the free sheet's in HSE06, each moved as spin–orbit coupling moves r²SCAN's. The code is our DFT code, but for the crystal, the spin–orbit shifts and the glass's ε∞, which are VASP's.", "check_against_measurements": {"summary": "This method failed its check, against 20 barriers for holes by photoemission on MoS₂ and WS₂ of one or more layers. A change of insulator was 1.31 eV off (root mean square), where 0.5 was allowed and predicting no change gives 1.28. The values were 1.0 eV off, and the worst, one each of TiO₂ and ZnO, 2.5 eV. Three changes of channel on silica were 0.95 eV off, against 0.57. Six conduction edges by internal photoemission were from 0.4 eV too low to 1.4 eV too high. These figures are from before hydrogen was tethered to the anions in the melt. The channel's gap, which the barrier for electrons subtracts, is unchecked, as are the density, the permittivity and the bonds.", "properties": {}}, "caveats": ["The barriers rest on the dipoles of the film's faces, which the potential and the assumed amount of hydrogen set, and the standard errors leave that out. The potential feels no long-range field, and nothing keeps a film unpolarised. So a stack's barriers are for the film's middle, between faces whose own can differ by 2 eV. An insulator that is grown on a sheet may meet it quite differently, and its screening of the sheet's gap isn't included.", "A stack has a gap if r²SCAN gives it over 0.3 eV at its one k-point. The others are averaged in, and the mean is unsound if they are the majority.", "By our own rule, a cell is partly crystallised if its cations' strongest Bragg peak is over half a perfect crystal's. Glassy ones have 0.15 to 0.4 of it, and some lie between.", "The hybrid's gaps of these glasses can miss those of real films by about 2 eV either way. Silica's is 9.9 eV against a measured 8.9 (Afanas'ev and Stesmans, 2000).", "The quick quench leaves defects in some films, such as molecules of water, or silicon with under four anions."], "this_stack": {"electron_barrier_ev": 3.191, "hole_barrier_ev": 0.868, "r2scan_gap_at_one_k_point_ev": 1.08}, "mean_of_all_stacks": {"electron_barrier_ev": 3.014, "hole_barrier_ev": 1.044, "percent_with_a_gap": 100.0}, "partly_crystallised": false, "strongest_bragg_peak_of_the_cations": 0.176, "closest_pair_across_without_hydrogen": {"atoms": "S–O", "angstrom": 2.91}, "hydrogens_on_no_anion": 0, "oxygens_with_two_or_more_hydrogens": 0, "quench_ps": 15.3, "structure_from_learned_potential": {"lattice_angstrom": [[11.0, 0.0, 0.0], [-5.5, 9.526, 0.0], [0.0, 0.0, 25.953]], "sites_fractional": [["Mo", 0.134, 0.6308, 0.0621], ["S", 0.801, 0.2975, 0.0013], ["S", 0.8004, 0.2973, 0.121], ["Mo", 0.3005, 0.9639, 0.0618], ["S", 0.9683, 0.6324, 0.0024], ["S", 0.9673, 0.6294, 0.1223], ["Mo", 0.132, 0.1295, 0.0611], ["S", 0.7997, 0.7957, 0.0047], ["S", 0.7992, 0.798, 0.1226], ["Mo", 0.2997, 0.465, 0.0607], ["S", 0.9659, 0.1307, 0.0017], ["S", 0.9681, 0.133, 0.1217], ["Mo", 0.467, 0.7974, 0.0619], ["S", 0.1332, 0.4651, 0.0014], ["S", 0.1343, 0.4642, 0.1213], ["Mo", 0.4663, 0.2951, 0.06], ["S", 0.1325, 0.9621, 0.002], ["S", 0.1352, 0.966, 0.1223], ["Mo", 0.6313, 0.6289, 0.0624], ["S", 0.2988, 0.2968, 0.0007], ["S", 0.2996, 0.2971, 0.1191], ["Mo", 0.8002, 0.9658, 0.0625], ["S", 0.4681, 0.632, 0.0017], ["S", 0.4643, 0.6294, 0.1216], ["Mo", 0.6336, 0.1307, 0.0612], ["S", 0.3006, 0.7971, 0.002], ["S", 0.301, 0.798, 0.1218], ["Mo", 0.8021, 0.4638, 0.0613], ["S", 0.4662, 0.1282, 0.0008], ["S", 0.4672, 0.1314, 0.1209], ["Mo", 0.9686, 0.7972, 0.0632], ["S", 0.6351, 0.4652, 0.0015], ["S", 0.6322, 0.4592, 0.1197], ["Mo", 0.9672, 0.2979, 0.0615], ["S", 0.6342, 0.9634, 0.0019], ["S", 0.6326, 0.9652, 0.1218], ["O", 0.5495, 0.125, 0.6018], ["Mg", 0.0198, 0.881, 0.6581], ["Mg", 0.4025, 0.1763, 0.7347], ["Mg", 0.4286, 0.6106, 0.6911], ["Mg", 0.3319, 0.4814, 0.3658], ["Mg", 0.7113, 0.0402, 0.4319], ["O", 0.9347, 0.711, 0.5469], ["O", 0.2809, 0.492, 0.7374], ["O", 0.9178, 0.9447, 0.9046], ["O", 0.9812, 0.2279, 0.7313], ["O", 0.993, 0.3033, 0.3178], ["O", 0.6046, 0.8744, 0.5971], ["O", 0.0538, 0.5201, 0.6249], ["O", 0.1048, 0.9328, 0.3255], ["Al", 0.4528, 0.7425, 0.4038], ["Al", 0.5026, 0.3235, 0.538], ["Mg", 0.1468, 0.1416, 0.5818], ["Al", 0.5919, 0.8309, 0.5309], ["O", 0.5412, 0.1753, 0.7794], ["O", 0.8464, 0.8248, 0.6229], ["Mg", 0.0251, 0.3366, 0.5866], ["Mg", 0.8224, 0.106, 0.306], ["O", 0.4387, 0.5845, 0.4277], ["O", 0.7169, 0.7756, 0.5109], ["O", 0.7991, 0.5267, 0.6566], ["O", 0.4093, 0.0117, 0.6879], ["O", 0.3982, 0.1427, 0.317], ["O", 0.3266, 0.655, 0.3556], ["O", 0.055, 0.7434, 0.693], ["Al", 0.6916, 0.8181, 0.6387], ["Mg", 0.5874, 0.2024, 0.3398], ["O", 0.2305, 0.9955, 0.7684], ["O", 0.1317, 0.3046, 0.527], ["O", 0.7535, 0.2405, 0.6894], ["O", 0.1409, 0.1479, 0.4319], ["Al", 0.9694, 0.5676, 0.6711], ["O", 0.1557, 0.3965, 0.8282], ["O", 0.5849, 0.9579, 0.7843], ["Mg", 0.1587, 0.8302, 0.4407], ["Al", 0.1203, 0.0691, 0.7602], ["O", 0.6067, 0.9809, 0.4995], ["Mg", 0.2945, 0.4751, 0.4835], ["O", 0.7236, 0.4411, 0.3318], ["Mg", 0.4222, 0.4805, 0.587], ["Mg", 0.8637, 0.3808, 0.3058], ["O", 0.348, 0.7886, 0.4413], ["Mg", 0.046, 0.233, 0.3861], ["O", 0.8351, 0.4517, 0.4584], ["O", 0.8245, 0.9951, 0.2442], ["O", 0.4082, 0.366, 0.2315], ["Mg", 0.4573, 0.9205, 0.6233], ["Mg", 0.9741, 0.2164, 0.8108], ["O", 0.4683, 0.4556, 0.5133], ["Mg", 0.7641, 0.6281, 0.5979], ["O", 0.2663, 0.4887, 0.2685], ["O", 0.58, 0.6225, 0.6357], ["Mg", 0.1494, 0.8453, 0.5653], ["Al", 0.1979, 0.8712, 0.8162], ["Al", 0.9202, 0.8906, 0.8427], ["Mg", 0.691, 0.3437, 0.8129], ["Mg", 0.865, 0.4954, 0.533], ["O", 0.2658, 0.8297, 0.2972], ["O", 0.2341, 0.2859, 0.3409], ["O", 0.5072, 0.4576, 0.8221], ["Mg", 0.6349, 0.5108, 0.6956], ["Al", 0.6067, 0.4818, 0.3651], ["Mg", 0.763, 0.5799, 0.2762], ["Mg", 0.9678, 0.6579, 0.7694], ["Mg", 0.5943, 0.0781, 0.7216], ["O", 0.0199, 0.8059, 0.8292], ["O", 0.3621, 0.2672, 0.5837], ["O", 0.1301, 0.5822, 0.4937], ["Mg", 0.6703, 0.3138, 0.6375], ["O", 0.5118, 0.3414, 0.4055], ["Mg", 0.0663, 0.7346, 0.3147], ["Al", 0.2404, 0.6249, 0.6254], ["Mg", 0.5954, 0.606, 0.4666], ["O", 0.1802, 0.9926, 0.614], ["O", 0.8645, 0.3149, 0.5454], ["Al", 0.0444, 0.1563, 0.4848], ["Mg", 0.1801, 0.3309, 0.6901], ["O", 0.003, 0.9941, 0.7099], ["O", 0.0575, 0.6763, 0.3858], ["Mg", 0.3394, 0.704, 0.2845], ["Mg", 0.4383, 0.0144, 0.459], ["O", 0.5121, 0.3108, 0.6794], ["Mg", 0.8822, 0.6219, 0.4205], ["O", 0.6199, 0.1804, 0.8728], ["Al", 0.4533, 0.5376, 0.259], ["O", 0.7367, 0.9467, 0.6911], ["O", 0.4188, 0.6812, 0.5241], ["O", 0.9445, 0.572, 0.2673], ["O", 0.0063, 0.0152, 0.5271], ["O", 0.1494, 0.4168, 0.4214], ["Mg", 0.6616, 0.1564, 0.5408], ["Mg", 0.3301, 0.3996, 0.7909], ["Al", 0.6505, 0.6016, 0.7962], ["Mg", 0.1655, 0.5445, 0.7734], ["Al", 0.1414, 0.317, 0.2868], ["Mg", 0.646, 0.3037, 0.4424], ["O", 0.7619, 0.5338, 0.7772], ["O", 0.7534, 0.782, 0.8154], ["Mg", 0.7451, 0.8042, 0.3597], ["O", 0.7169, 0.1938, 0.2954], ["Al", 0.9198, 0.0837, 0.6855], ["Mg", 0.6989, 0.7926, 0.2374], ["O", 0.3503, 0.7374, 0.6754], ["Mg", 0.1749, 0.6017, 0.4096], ["O", 0.1129, 0.165, 0.2543], ["O", 0.2865, 0.0002, 0.4025], ["O", 0.5928, 0.6468, 0.7371], ["O", 0.9101, 0.1703, 0.4509], ["Mg", 0.3863, 0.1357, 0.6302], ["Al", 0.5348, 0.0528, 0.8239], ["O", 0.2618, 0.8904, 0.5046], ["O", 0.2759, 0.7643, 0.5829], ["Mg", 0.9806, 0.3752, 0.4753], ["O", 0.7143, 0.633, 0.4027], ["Mg", 0.2999, 0.2109, 0.2786], ["O", 0.3572, 0.9463, 0.855], ["O", 0.5059, 0.7189, 0.2529], ["O", 0.6433, 0.592, 0.2239], ["O", 0.9705, 0.8251, 0.4479], ["O", 0.991, 0.4978, 0.7309], ["Mg", 0.6722, 0.85, 0.7612], ["Al", 0.8798, 0.3144, 0.736], ["Al", 0.9036, 0.8356, 0.5107], ["Al", 0.2827, 0.9699, 0.3343], ["O", 0.607, 0.1319, 0.4079], ["O", 0.6729, 0.4326, 0.5667], ["O", 0.8444, 0.2922, 0.802], ["O", 0.2543, 0.2366, 0.7424], ["O", 0.0336, 0.1927, 0.6346], ["Mg", 0.9794, 0.9776, 0.285], ["Mg", 0.3186, 0.2001, 0.3939], ["Al", 0.2893, 0.7374, 0.5113], ["O", 0.9078, 0.018, 0.3534], ["O", 0.0116, 0.0591, 0.812], ["Mg", 0.0395, 0.9724, 0.393], ["O", 0.6261, 0.8644, 0.3919], ["O", 0.2773, 0.4846, 0.6291], ["O", 0.8185, 0.7724, 0.2935], ["O", 0.1896, 0.7291, 0.7835], ["O", 0.5264, 0.2041, 0.5003], ["Mg", 0.2596, 0.8336, 0.7136], ["O", 0.5105, 0.5207, 0.3219], ["H", 0.8607, 0.0573, 0.215], ["H", 0.9847, 0.5824, 0.2335], ["H", 0.6201, 0.5355, 0.1931], ["H", 0.3559, 0.3416, 0.1996], ["H", 0.165, 0.4171, 0.8644], ["H", 0.844, 0.8818, 0.9271], ["H", 0.3602, 0.9801, 0.8895], ["H", 0.669, 0.1777, 0.9028]]}, "structure_after_r2scan": {"lattice_angstrom": [[11.0, 0.0, 0.0], [-5.5, 9.526, 0.0], [0.0, 0.0, 25.953]], "sites_fractional": [["Mo", 0.09, 0.5907, 0.0597], ["S", 0.7571, 0.2573, 0.9993], ["S", 0.7561, 0.2572, 0.1197], ["Mo", 0.2561, 0.9236, 0.0597], ["S", 0.9238, 0.5913, 0.9993], ["S", 0.9229, 0.5905, 0.1198], ["Mo", 0.0888, 0.0897, 0.0587], ["S", 0.7549, 0.7556, 0.0003], ["S", 0.7568, 0.7594, 0.1195], ["Mo", 0.2564, 0.4238, 0.0592], ["S", 0.9228, 0.0922, 0.9992], ["S", 0.9236, 0.0911, 0.1194], ["Mo", 0.4233, 0.757, 0.0598], ["S", 0.0897, 0.4243, 0.9993], ["S", 0.0905, 0.4242, 0.1199], ["Mo", 0.4224, 0.2562, 0.0585], ["S", 0.0896, 0.923, 0.999], ["S", 0.0896, 0.9244, 0.1197], ["Mo", 0.5888, 0.5897, 0.0599], ["S", 0.2556, 0.2569, 0.9985], ["S", 0.2552, 0.2554, 0.1183], ["Mo", 0.7564, 0.9251, 0.0592], ["S", 0.4235, 0.5908, 0.9993], ["S", 0.4222, 0.5895, 0.12], ["Mo", 0.5895, 0.0904, 0.0593], ["S", 0.2566, 0.757, 0.9995], ["S", 0.2567, 0.7573, 0.12], ["Mo", 0.7568, 0.424, 0.0591], ["S", 0.4222, 0.089, 0.9988], ["S", 0.423, 0.0909, 0.1194], ["Mo", 0.9236, 0.7577, 0.0595], ["S", 0.59, 0.4244, 0.9989], ["S", 0.5887, 0.421, 0.1186], ["Mo", 0.9234, 0.2578, 0.0598], ["S", 0.5892, 0.9236, 0.9991], ["S", 0.5899, 0.9246, 0.1198], ["O", 0.5627, 0.1364, 0.6032], ["Mg", 0.0334, 0.8934, 0.6605], ["Mg", 0.4141, 0.1863, 0.7361], ["Mg", 0.4412, 0.6234, 0.6915], ["Mg", 0.3367, 0.4871, 0.367], ["Mg", 0.722, 0.0504, 0.4325], ["O", 0.9456, 0.7202, 0.5466], ["O", 0.2945, 0.5041, 0.7379], ["O", 0.9076, 0.9263, 0.9095], ["O", 0.9933, 0.2384, 0.7333], ["O", 0.9959, 0.3053, 0.3184], ["O", 0.6194, 0.8875, 0.5976], ["O", 0.0663, 0.5315, 0.6272], ["O", 0.112, 0.9387, 0.3237], ["Al", 0.4649, 0.7536, 0.4028], ["Al", 0.5142, 0.3342, 0.5384], ["Mg", 0.1595, 0.1518, 0.5824], ["Al", 0.6058, 0.8433, 0.5315], ["O", 0.5535, 0.1874, 0.7817], ["O", 0.8606, 0.8363, 0.6244], ["Mg", 0.037, 0.3473, 0.5875], ["Mg", 0.8229, 0.1077, 0.3079], ["O", 0.4496, 0.5956, 0.4274], ["O", 0.7294, 0.7874, 0.5105], ["O", 0.8116, 0.5385, 0.6585], ["O", 0.4216, 0.0245, 0.6897], ["O", 0.4077, 0.1492, 0.3128], ["O", 0.339, 0.6645, 0.3546], ["O", 0.067, 0.7544, 0.6956], ["Al", 0.7059, 0.8308, 0.6391], ["Mg", 0.5947, 0.21, 0.3385], ["O", 0.242, 0.0055, 0.7706], ["O", 0.1413, 0.3139, 0.5272], ["O", 0.7648, 0.2535, 0.6922], ["O", 0.151, 0.157, 0.4323], ["Al", 0.9816, 0.5788, 0.6733], ["O", 0.17, 0.4108, 0.8295], ["O", 0.5985, 0.9694, 0.7859], ["Mg", 0.1716, 0.8403, 0.4399], ["Al", 0.1331, 0.0805, 0.7635], ["O", 0.6186, 0.9924, 0.4998], ["Mg", 0.3032, 0.4881, 0.4842], ["O", 0.7316, 0.4483, 0.3305], ["Mg", 0.4351, 0.492, 0.5873], ["Mg", 0.8702, 0.3855, 0.3053], ["O", 0.3613, 0.8015, 0.4404], ["Mg", 0.053, 0.2389, 0.3866], ["O", 0.8459, 0.4615, 0.4587], ["O", 0.8261, 0.9962, 0.2453], ["O", 0.4045, 0.375, 0.2244], ["Mg", 0.4702, 0.9317, 0.6243], ["Mg", 0.9907, 0.2297, 0.8122], ["O", 0.4794, 0.4655, 0.5133], ["Mg", 0.7781, 0.6401, 0.599], ["O", 0.2669, 0.4921, 0.2678], ["O", 0.5935, 0.6353, 0.6367], ["Mg", 0.1616, 0.8566, 0.5656], ["Al", 0.2115, 0.8824, 0.8183], ["Al", 0.9326, 0.8985, 0.8451], ["Mg", 0.7062, 0.3553, 0.8142], ["Mg", 0.8707, 0.5029, 0.5336], ["O", 0.2738, 0.8371, 0.2953], ["O", 0.2405, 0.291, 0.3396], ["O", 0.5194, 0.4762, 0.8264], ["Mg", 0.6445, 0.5232, 0.6952], ["Al", 0.6143, 0.4897, 0.3638], ["Mg", 0.7748, 0.5872, 0.2753], ["Mg", 0.9812, 0.6696, 0.7715], ["Mg", 0.606, 0.0896, 0.7229], ["O", 0.0346, 0.8169, 0.8333], ["O", 0.3741, 0.2774, 0.5842], ["O", 0.1507, 0.5889, 0.4929], ["Mg", 0.6822, 0.3252, 0.6391], ["O", 0.5212, 0.3479, 0.4036], ["Mg", 0.0759, 0.7409, 0.315], ["Al", 0.2525, 0.6368, 0.6261], ["Mg", 0.6049, 0.6165, 0.4669], ["O", 0.1923, 0.0026, 0.6153], ["O", 0.8771, 0.3266, 0.5462], ["Al", 0.0551, 0.1653, 0.4854], ["Mg", 0.1941, 0.3427, 0.6912], ["O", 0.0153, 0.0056, 0.7132], ["O", 0.0675, 0.6837, 0.386], ["Mg", 0.3462, 0.7109, 0.2838], ["Mg", 0.451, 0.0246, 0.459], ["O", 0.5222, 0.3223, 0.681], ["Mg", 0.8924, 0.6312, 0.4209], ["O", 0.632, 0.1868, 0.8762], ["Al", 0.4523, 0.5401, 0.2582], ["O", 0.75, 0.958, 0.6921], ["O", 0.4343, 0.6952, 0.5241], ["O", 0.955, 0.5778, 0.2671], ["O", 0.0181, 0.0245, 0.5274], ["O", 0.1611, 0.4248, 0.4194], ["Mg", 0.6742, 0.1675, 0.5419], ["Mg", 0.3455, 0.4149, 0.7922], ["Al", 0.6637, 0.614, 0.7982], ["Mg", 0.1803, 0.5577, 0.774], ["Al", 0.1441, 0.3207, 0.2873], ["Mg", 0.6565, 0.3133, 0.4417], ["O", 0.7766, 0.5464, 0.7818], ["O", 0.7671, 0.7952, 0.8166], ["Mg", 0.7618, 0.8155, 0.3623], ["O", 0.7221, 0.1993, 0.2928], ["Al", 0.9331, 0.0948, 0.6872], ["Mg", 0.7013, 0.7927, 0.2403], ["O", 0.3621, 0.7497, 0.6763], ["Mg", 0.187, 0.611, 0.4095], ["O", 0.1206, 0.1733, 0.252], ["O", 0.2937, 0.0096, 0.4], ["O", 0.6053, 0.6569, 0.7387], ["O", 0.921, 0.1798, 0.4514], ["Mg", 0.3983, 0.1465, 0.6311], ["Al", 0.549, 0.0646, 0.8252], ["O", 0.2727, 0.9002, 0.5042], ["O", 0.288, 0.7749, 0.5829], ["Mg", 0.9929, 0.3853, 0.4761], ["O", 0.7225, 0.6393, 0.402], ["Mg", 0.3106, 0.2226, 0.277], ["O", 0.3716, 0.9604, 0.8568], ["O", 0.5059, 0.7191, 0.2477], ["O", 0.6515, 0.5917, 0.223], ["O", 0.9802, 0.8339, 0.4472], ["O", 0.0027, 0.5085, 0.7334], ["Mg", 0.6856, 0.8617, 0.7621], ["Al", 0.8921, 0.3251, 0.7382], ["Al", 0.9156, 0.8454, 0.5104], ["Al", 0.2908, 0.9788, 0.3316], ["O", 0.6195, 0.1424, 0.4068], ["O", 0.6832, 0.4436, 0.5683], ["O", 0.857, 0.3014, 0.8046], ["O", 0.2663, 0.248, 0.7458], ["O", 0.0467, 0.2035, 0.6364], ["Mg", 0.9869, 0.9853, 0.2852], ["Mg", 0.3275, 0.2095, 0.3947], ["Al", 0.304, 0.7491, 0.5111], ["O", 0.9193, 0.0261, 0.3537], ["O", 0.0272, 0.0706, 0.8172], ["Mg", 0.0548, 0.9824, 0.3927], ["O", 0.6385, 0.8763, 0.3904], ["O", 0.2909, 0.4972, 0.6297], ["O", 0.8236, 0.7772, 0.2939], ["O", 0.2039, 0.7411, 0.7857], ["O", 0.5398, 0.2156, 0.5005], ["Mg", 0.2722, 0.8462, 0.7151], ["O", 0.5126, 0.5211, 0.3199], ["H", 0.8605, 0.0614, 0.217], ["H", 0.0013, 0.5892, 0.2345], ["H", 0.6133, 0.5244, 0.1954], ["H", 0.3209, 0.345, 0.2039], ["H", 0.1804, 0.4345, 0.8655], ["H", 0.8095, 0.8736, 0.918], ["H", 0.3774, 0.0039, 0.8897], ["H", 0.7012, 0.1892, 0.8993]]}, "definitions": "The barrier for holes is the channel's valence edge less the insulator's, and that for electrons is the insulator's conduction edge less the channel's. By our own rule, the glass's valence edge passes over one filled level for every 20 anions, which in oxides usually puts it 0.2 to 0.7 eV under the highest, and with nitrogen can put it further. Its conduction edge passes over up to as many empty levels that are spread over fewer than ten atoms.", "run_times": ["r²SCAN and HSE06 on the channel in our DFT code, 2 runs (3 to 12 atoms): 8 to 30 s each on 16 vCPUs (AMD EPYC, Intel Xeon).", "melt, quench and vibrations of the glass with PET-MAD, 6 runs (129 atoms): 3,215 to 3,412 s each on 4 vCPUs (AMD EPYC).", "r²SCAN relaxation of the glass in our DFT code, 6 runs (129 atoms): 93 to 545 s each on 16 vCPUs (AMD EPYC, Intel Xeon).", "levels of the glass in our DFT code, once with HSE06 and twice with dielectric-dependent PBE0, 6 runs (129 atoms): 276 to 616 s each on 16 vCPUs (AMD EPYC, Intel Xeon).", "melt and quench of the film with PET-MAD, 16 runs (154 atoms): 995 to 3,412 s each on 4 vCPUs (AMD EPYC, Intel Xeon).", "relaxation of the sheet on the film with PET-MAD and D3, 16 runs (190 atoms): 307 to 845 s each on 4 vCPUs (AMD EPYC, Intel Xeon).", "r²SCAN+rVV10 relaxation of the stack in our DFT code, 16 runs (190 atoms): 71 to 178 s each on 16 vCPUs (AMD EPYC, Intel Xeon)."]}